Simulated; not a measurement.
{"formula": "BiInS2", "space_group": "R-3m", "property": "optical response and colour of a metal", "method": {"name": "r²SCAN+rVV10", "program": "dft", "known_error": "In our tests on 21 metals, its reflectance near 633 nm missed the measured one by 4 percentage points in the median, but by 19 to 28 in copper, TiN and AuAl₂, and in an earlier test by 38 in VN."}, "notes": ["The spectrum is that of independent particles, without local fields or spin–orbit coupling. The free electrons' damping isn't calculated, but taken as 0.1 eV. The transitions between bands are smeared by 0.1 eV, and their lifetimes, which would smooth peaks and dips, are left out.", "A reflectance is a flat surface's at normal incidence, and the colour is that of its mirror reflection in daylight. They and ε are means over polarisations. The film is free-standing and has that mean ε, and the sunlight is AM1.5G. The sphere is far smaller than the wavelength, and a value for a range is a mean over photon energy.", "The remaining notes are on the crystal's structure and ground state.", "The ground state's two gaps alone don't show whether spin–orbit coupling has inverted the bands."], "caution": "Some of these results are doubtful; see the notes after them.", "values": {"unscreened_plasma_energy_of_free_electrons_eV": null, "polarisation_of_plasmon_and_onset": "none, as they are those of the mean ε", "lowest_plasmon_eV": null, "interband_onset_eV": null, "reflectance_percent": {"450 nm": 58, "550 nm": 59, "633 nm": 55, "650 nm": 54}, "permittivity_at_633_nm": {"ε1": 19, "ε2": 28}, "interband_ε2": {"0.5 eV": 9.5, "0.75 eV": 11, "1 eV": 12, "1.25 eV": 17, "1.5 eV": 18, "2 eV": 29, "3 eV": 13, "5 eV": 5.9}, "colour_CIELAB": {"L*": 81, "a*": -5, "b*": 1, "C*": 5}, "sunlight_absorbed_by_an_opaque_piece_percent": 48, "daylight_through_a_10_nm_film_percent": 13, "width_of_hyperbolic_range_eV": 0.0, "absorption_of_a_small_sphere_in_water_um2_per_um3": {"400 to 700 nm": 11, "700 to 1350 nm": 2.3}, "mean_interband_ε2_from_800_to_2500_nm": 13}, "structure": {"cell": {"a": 4.097, "c": 21.12}, "sites": [["Bi", "3a", 0, 0, 0], ["In", "3b", 0, 0, 0.5], ["S", "6c", 0, 0, 0.2576]], "relaxed_in": "r²SCAN+rVV10", "starting_structure": "a calculated one from the Alexandria database"}, "ground_state": {"method": "r²SCAN+rVV10", "program": "dft", "energy_above_hull_meV_per_atom": 166, "magnetic_order": "none"}, "notes_on_the_results": {"notes": ["In this method it is a semimetal, whose few free carriers depend on how the Fermi level is smeared. Their plasma energy comes out about 0.5 eV (0.5 across c and 0.4 along c), which is too rough to count as a value, and the plasmon gets none either.", "Up to 8 eV, the mean ε₂ of the transitions between bands has local peaks of 34 at 2.3 eV and 18 at 3.6 eV. It is already over 1 at 0.3 eV, the lowest energy that is looked at, so no onset is given.", "Between 0.5 and 5 eV, a small sphere of it in water absorbs with its most prominent peak at 3.00 eV, where its cross-section for each volume is 23 μm² per μm³ and ε is −2.8 + 11i for the polarisation that absorbs most. By 5 eV that cross-section has risen further, to 84. The sphere's plasmon needs ε₁ near −3.5 and a small ε₂.", "From 7.43 eV to 7.87 eV, ε₁ is negative for one polarisation and positive for another, and that is the widest of several such stretches. But to count as hyperbolic it has to be larger in size than ε₂ in both, and no such range is 0.05 eV wide. Within that stretch it comes nearest at 7.78 eV, where ε is 0.57 + 3.1i across c and −0.54 + 2.9i along c.", "The remaining notes are on the crystal's structure and ground state.", "Another structure of this formula, one from Alexandria in space group P2_1/m, lies 136 meV per atom below the crystal.", "The ground state's bands, in r²SCAN+rVV10, touch or overlap only slightly, and that functional can close a real gap."]}, "run_times": {"this_property": ["r²SCAN+rVV10 single point with independent-particle optics (4 atoms, 392 k-points, 49 bands, k·p interpolation between the k-points): 21 s on 4 vCPUs (AMD EPYC)."]}}